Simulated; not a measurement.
{"formula": "Cs2HfF6", "space_group": "P-3m1", "property": "Seebeck coefficient against doping and temperature", "of": {"carriers": "electrons"}, "method": {"name": "Boltzmann equation at a constant relaxation time, on r²SCAN's bands with spin–orbit coupling", "program": "The DFT code and BoltzTraP2 26.3.1", "known_error": "In our only tests with gaps over 1 eV in r²SCAN, on three oxides and TiCoSb, whose gaps reach 2.2 eV, it fell short of all 14 measured coefficients, typically by a third."}, "notes": ["BoltzTraP2 interpolated the bands from 34 k-points that symmetry leaves distinct, and misses further points near the edges by about 2 meV.", "Each mass is that of one parabolic band with as many electrons and the same conductivity or Seebeck coefficient.", "The values without an axis are for grains of all orientations side by side.", "While one sign of carrier conducts, the coefficient depends on how the relaxation time changes with energy, and not on its length. The second set of values has scattering in proportion to the density of states, which in doped crystals missed measurements by more, nearly always falling short, and sometimes had the wrong sign.", "Doping only moves the Fermi level in the static crystal's bands, which is crude at 10²¹ per cm³. Phonon drag and polarons are left out, and whether the crystal can be so doped or so heated isn't calculated.", "The remaining notes are on the crystal's structure and ground state.", "The gap of a halide in r²SCAN is typically 25 to 35% too narrow, by our tests."], "caution": "Some of these results are doubtful; see the notes after them.", "values": {"net_doping_per_cm3": [1e+18, 1e+19, 1e+20, 1e+21], "seebeck_coefficient_microvolt_per_K": {"300 K": [-508, -313, -146, -76], "600 K": [-668, -470, -282, -136], "900 K": [-759, -560, -365, -185]}, "seebeck_coefficient_with_scattering_by_density_of_states_microvolt_per_K": {"300 K": [-429, -234, -63, 48], "600 K": [-565, -368, -176, -16], "900 K": [-663, -465, -269, -92]}, "seebeck_coefficient_by_axis_microvolt_per_K": {"a": {"300 K": [-506, -311, -143, -74], "600 K": [-666, -469, -280, -136], "900 K": [-760, -562, -366, -187]}, "c": {"300 K": [-511, -316, -149, -78], "600 K": [-670, -473, -284, -135], "900 K": [-757, -559, -363, -181]}}, "conductivity_over_relaxation_time_1e18_per_ohm_m_s": {"300 K": [0.019, 0.18, 1.5, 6.3], "600 K": [0.0075, 0.075, 0.68, 4.2], "900 K": [0.0036, 0.036, 0.35, 2.8]}, "conductivity_over_relaxation_time_by_axis_1e18_per_ohm_m_s": {"a": {"300 K": [0.018, 0.17, 1.4, 5.8], "600 K": [0.0071, 0.07, 0.64, 3.9], "900 K": [0.0034, 0.034, 0.33, 2.6]}, "c": {"300 K": [0.02, 0.2, 1.6, 7.3], "600 K": [0.0084, 0.084, 0.77, 4.9], "900 K": [0.0041, 0.041, 0.4, 3.1]}}, "fermi_level_above_the_conduction_band_bottom_eV": {"300 K": [-0.09, -0.03, 0.05, 0.15], "600 K": [-0.28, -0.16, -0.04, 0.1], "900 K": [-0.51, -0.33, -0.15, 0.03]}, "conductivity_mass_in_electron_masses": {"300 K": [1.5, 1.6, 1.9, 4.5], "600 K": [3.7, 3.8, 4.1, 6.7], "900 K": [7.7, 7.8, 8.0, 10]}, "seebeck_mass_in_electron_masses": {"300 K": [1.1, 1.1, 1.3, 2.6], "600 K": [1.9, 1.9, 2.0, 2.6], "900 K": [2.6, 2.6, 2.6, 2.8]}, "highest_power_factor_over_relaxation_time_1e10_W_per_m_K2_s": {"300 K": 3.6, "600 K": 7.9, "900 K": 9.4}, "doping_at_that_power_factor_per_cm3": {"300 K": 1e+21, "600 K": 7e+20, "900 K": 1e+21}, "seebeck_coefficient_at_that_power_factor_microvolt_per_K": {"300 K": -76, "600 K": -156, "900 K": -185}, "with_a_coefficient_of_at_least_100_microvolt_per_K": {"highest_power_factor_over_relaxation_time_1e10_W_per_m_K2_s": {"300 K": 3.1}, "doping_at_that_power_factor_per_cm3": {"300 K": 1e+20}, "seebeck_coefficient_at_that_power_factor_microvolt_per_K": {"300 K": -143}}, "gap_of_these_bands_eV": 8.21}, "structure": {"cell": {"a": 6.382, "c": 4.982}, "sites": [["Cs", "2d", "1/3", "2/3", 0.3033], ["Hf", "1a", 0, 0, 0], ["F", "6i", 0.1514, 0.8486, 0.7778]], "relaxed_in": "r²SCAN", "starting_structure": "a measured one from the Crystallography Open Database"}, "ground_state": {"method": "r²SCAN", "program": "dft", "energy_above_hull_meV_per_atom": 0, "magnetic_order": "none"}, "notes_on_the_results": {"notes": ["The bands have a gap of 8.21 eV, against a gap of 8.27 eV without spin–orbit coupling.", "Within 0.3 eV of their bottom, the conduction bands have minima at Γ (one valley), at Γ (one valley, 0.16 eV higher) and at Γ (one valley, 0.29 eV higher).", "The highest power factor is sought among the dopings of 10¹⁷ to 10²¹ per cm³ that give the coefficient the carriers' own sign, and leave the Fermi level within 0.5 eV of the gap. At 300 and 900 K it is still rising at one of those limits. At 300 K its coefficient is under 100 μV/K in size, so the carriers' own conduction of heat would leave a poor thermoelectric.", "The remaining notes are on the crystal's structure and ground state.", "Learned potentials relaxed some other structures of this formula and put them higher, and DFT didn't calculate them, so one may still be lower."]}, "run_times": {"this_property": ["r²SCAN+SOC single point with band energies, 2 runs (9 atoms, 60 k-points): 7 s (bands at 27 k-points) and 13 s (bands at 31 k-points) on 16 vCPUs (AMD EPYC).", "BoltzTraP2, band interpolation and Boltzmann transport (9 atoms, 17 bands, 34 irreducible k-points): 6 s on 4 vCPUs (AMD EPYC).", "BoltzTraP2, band interpolation and search for valleys (9 atoms, 17 bands, 34 irreducible k-points): 3 s on 4 vCPUs (AMD EPYC).", "Together these used 5.9 vCPU-minutes."]}}